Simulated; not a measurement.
{"formula": "K2Cr3S6", "space_group": "C2/m", "property": "magnetic ground state among collinear orders", "method": {"name": "r²SCAN", "program": "dft", "known_error": "On metals of V to Ni other than oxides and halides in our tests, it told rightly whether a magnet has a net moment or is an antiferromagnet in 82 of 96, made strong magnets' net moments 14% too large on average, and gave moments to 13 of 22 that have no magnetic order. Its competing phases and elements may have used any of our builds. Put on one zero, their energies agreed within 0.13 meV per atom in nine of ten, but about one magnetic run in fifty ended in another state."}, "notes": ["The moments are spins alone, and a site's is that within a sphere whose radius is about 0.4 of its atom's shortest bond.", "A label such as Cr1 counts that element's sites, in the structure's order.", "The polarisation is averaged over about 0.1 eV.", "In our tests r²SCAN made most magnetic metals' net moments too large, a few by over half. A weak moment can be several times too large, and even a large one may not be real.", "Without a U, r²SCAN can turn an insulating sulfide or selenide with moments into a metal, as r²SCAN did GaV₄S₈ in our tests, though most such metals had no gap in HSE06 either."], "caution": "Some of these results are doubtful; see the notes after them.", "structure": {"cell": {"a": 6.071, "b": 10.514, "c": 7.685, "beta": 105.23}, "sites": [["K", "4g", 0, 0.1668, 0], ["Cr", "2c", 0, 0, 0.5], ["Cr", "4h", 0, 0.3335, 0.5], ["S", "4i", 0.276, 0, 0.3226], ["S", "8j", 0.2262, 0.1659, 0.6767]], "relaxed_in": "r²SCAN", "starting_structure": "a calculated one, made by putting other elements into a structure from the Materials Project or the Crystallography Open Database and relaxing it with the learned potential PET-OMat"}, "values": {"magnetic_order": "ferromagnetic", "kind_of_order_is_decided_in_this_method": false, "net_moment_μB_per_formula_unit": 8.0, "magnetisation_T": 0.39, "site_moments_μB": {"Cr1": 2.73, "Cr2": 2.73, "S1": -0.16, "S2": -0.15}, "spin_polarisation_at_fermi_level_percent": 98, "whole_band_gap_of_the_insulating_spin_eV": 2.04, "list_of_orders": [{"order": "parallel spins", "energy_meV_per_magnetic_atom": 0}, {"order": "spins opposed in none of the Cr2–Cr2 pairs at 3.51 Å, none of the Cr1–Cr2 pairs at 3.51 Å and all of the Cr1–Cr1 pairs at 7.69 Å", "energy_meV_per_magnetic_atom": 2.4}, {"order": "spins opposed in 1/3 of the Cr2–Cr2 pairs at 3.51 Å, 1/3 of the Cr1–Cr2 pairs at 3.51 Å and none of the Cr1–Cr1 pairs at 7.69 Å", "energy_meV_per_magnetic_atom": 35}, {"order": "spins opposed in all of the Cr2–Cr2 pairs at 3.51 Å, half of the Cr1–Cr2 pairs at 3.51 Å and none of the Cr1–Cr1 pairs at 7.69 Å", "energy_meV_per_magnetic_atom": 44}]}, "ground_state": {"method": "r²SCAN", "program": "dft", "energy_above_hull_meV_per_atom": 18}, "notes_on_the_results": {"notes": ["By their coarse meshes of k-points, the list's energies can be several meV off.", "The magnetic order is undecided, since the lowest states are too close to rank with confidence. One of them has opposed spins and no net moment, and the values are for another.", "This is the lowest state found from 16 collinear starts. The list's distances and energies, per Cr, are from rougher runs with fewer k-points, on the structure relaxed from parallel spins. With the full k-points, and relaxed only where that promised a gain, the best other state lies 2.3 meV per Cr higher. The list leaves out further states, from +39 up.", "It is a half-metal, with its gap in the minority spin."]}}